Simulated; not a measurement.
{"film": "amorphous GeSe", "guest": "Co", "charge": "0", "method": "Plane-wave PAW DFT in our DFT code, at Γ, in fixed periodic cells with one added atom of the guest. Many starts were proposed by a learned potential, and r²SCAN found every structure here, with a cutoff of 330 eV, coarse grids and a held total spin. Energies are single points at those structures, with a free spin and the program's search for lower electronic states, in r²SCAN, r²SCAN+rVV10 and PBEsol at 570 eV, and in HSE06 and DD-PBE0 at 510 eV. (The cutoffs are smooth, and the program's warnings quote their upper ends, 10% higher.) Another method may prefer another site, spin or path than r²SCAN's. DD-PBE0 is PBE0 with 1/ε∞ of exact exchange, here 0.11. A full shell with a wide gap was tested for a magnetic state only in r²SCAN. There is no spin–orbit coupling, and no thermal or zero-point term. A cell's highest filled and lowest empty Kohn–Sham levels are given where they lie at the guest, shifted for its images, which can put them outside the gap.", "cells": "The film is modelled by 6 periodic cells, with no surface, which were chosen from 10 for a low energy and a wide gap. First a learned NEP potential quenched them from the melt at a median rate of about 0.5 K/ps under 0.3 GPa, and the learned PET-MAD-S 1.6 annealed those. r²SCAN, in an earlier build of our DFT code, then aged each by keeping whichever of over 100 local disturbances lowered it, and r²SCAN+rVV10 relaxed it to zero stress. This record uses 2 of them.", "check_against_measurements": "This film and charge haven't been checked. In the method's main check, which it missed, singly charged ions' barriers in SiO₂ and As₂Se₃ were about a quarter too low. Six looser comparisons were from 56% too low to 31% too high, and four disputed or doubtful measurements were missed by factors of 2 to 9.", "known_errors": "Cells' barriers scatter by a median 21% of their mean. A missed chain leaves a barrier too high, and a missed site too low. Searched twice as hard from another seed, 11 barriers under 2.8 eV moved by a mean of 7% (37% at worst). Higher ones are usually too high: 11 moved by a mean of 12% (39% at worst), mostly downwards. The RPA, at r²SCAN's structures, differed from 113 full shells' barriers by a mean of 4%, and VASP's r²SCAN from 14 barriers by 1%. In cells four times as large, 9 barriers at charge +1 moved by a mean of 1.4%, and 3 other saddles weren't found again. Real films have rarer and deeper traps, and other defects, than a few small cells do.", "film_alone": {"atoms_in_a_cell": {"Ge": 52, "Se": 52}, "density_g_per_cm3": 4.72, "r²SCAN_permittivity_at_Γ_as_a_median_of_three_cells": {"static": 15.19, "optical": 8.98}, "gap_at_Γ_eV": {"r²SCAN": 0.98, "r²SCAN+rVV10": 0.97, "PBEsol": 0.78, "HSE06": 1.33, "DD-PBE0": 1.3}}, "definitions": "A cell's barrier is the highest top on the lowest chain of hops found that takes the guest from its lowest site to a site at least 10 Å away, and counts from the lowest site. The search, in r²SCAN, pulled the guest from the low sites in many directions, ran elastic bands between some of them, converged the saddles that mattered, and relaxed to both sides of each. The other methods were run only at the first site and r²SCAN's one or two highest tops, so they can miss their own highest. It's that atom's own barrier, with no field and no other defect. The charge is the whole cell's, and the barrier has no correction for its images. The film's strain energy is that of its atoms as they stand, with the guest taken away, over the untouched film. Its lasting change compares the last site with the first, each emptied and relaxed. Two of the film's atoms count as bonded up to 0.33 Å over their covalent radii's sum, unless both are Si, Ge, B or P and they share two or more N, O or C neighbours. A bond is listed as broken or made only if their distance also changes by over 0.5 Å, and a metal's contacts with metals, Si or Ge aren't listed.", "this_charge's_mean_energy_over_the_stablest_at_mid-gap_eV": {"r²SCAN": 0.0, "HSE06": 0.0}, "mean_barrier_eV": {"r²SCAN": 1.42, "r²SCAN+rVV10": 1.4, "PBEsol": 1.69, "HSE06": 1.24, "DD-PBE0": 1.27}, "methods_spread_percent_of_r²SCAN's": 32, "methods_agree_on_the_cells'_order": true, "rates": {"about": "log₁₀ of the rate a second of such a move, from each method's mean barrier, with an assumed prefactor of 10¹³ a second, no field, and the film and the charge unchanged. An error of 0.2 eV is 1.5 powers of ten at 400 °C.", "100 °C": {"r²SCAN": -6.2, "r²SCAN+rVV10": -5.9, "PBEsol": -9.8, "HSE06": -3.7, "DD-PBE0": -4.2, "r²SCAN's_slowest_and_fastest_cells": [-8.4, -3.8]}, "400 °C": {"r²SCAN": 2.4, "r²SCAN+rVV10": 2.5, "PBEsol": 0.3, "HSE06": 3.7, "DD-PBE0": 3.5, "r²SCAN's_slowest_and_fastest_cells": [1.1, 3.7]}}, "by_cell": {"cell 1": {"search": "194 pulls and 9 bands met 159 sites and 26 converged saddles, in 10,216 force calls, of which the last 3,840 gained little or nothing.", "barrier_eV": {"r²SCAN": 1.59, "r²SCAN+rVV10": 1.57, "PBEsol": 1.85, "HSE06": 1.3, "DD-PBE0": 1.36}, "r²SCAN": {"lowest_site": {"film's_bonds_changed": {"broken": {"Ge–Ge": 1, "Ge–Se": 2}, "made": {"Ge–Se": 1}}, "neighbours_Å": "Ge 2.32, Ge 2.33, Se 2.34, Se 2.35, Ge 2.36", "guest's_Bader_charge_e": 0.23, "cell's_moment_μB": 1.0, "guest's_Hirshfeld_moment_μB": 0.97, "film's_strain_energy_eV": 1.34, "atoms_within_3.6_Å_of_the_guest_xyz": "Ge -1.05 0.61 1.97; Ge -1.60 -0.63 -1.57; Se 0.50 -1.90 1.27; Se -0.36 2.23 -0.62; Ge 1.61 -0.51 -1.65; Ge 1.93 2.81 -0.44"}, "highest_top": {"distance_from_the_lowest_site_Å": 7.8, "film's_bonds_changed_since_then": {"broken": {"Ge–Se": 5, "Ge–Ge": 1}, "made": {"Ge–Ge": 1, "Ge–Se": 6}}, "neighbours_Å": "Se 2.39, Se 2.40, Se 2.51, Ge 2.59", "guest's_Bader_charge_e": 0.69, "cell's_moment_μB": 3.0, "guest's_Hirshfeld_moment_μB": 2.23, "lowest_empty_level": {"over_the_film's_valence_edge_eV": 0.5, "share_on_the_guest": 0.29}, "film's_strain_energy_eV": 1.56, "atoms_within_3.6_Å_of_the_guest_xyz": "Se -2.27 -0.41 0.66; Se 1.85 0.32 -1.49; Se 1.52 -0.97 1.74; Ge -2.03 1.07 -1.20; Ge 0.17 1.85 -2.47; Se 0.18 2.71 2.22"}, "hops": [{"top_eV": 1.07, "neighbours_at_the_top_Å": "Se 2.26, Ge 2.27, Ge 2.38, Ge 2.41", "next_site_eV": 0.73, "neighbours_there_Å": "Ge 2.26, Se 2.32, Ge 2.38, Ge 2.42, Se 2.81", "guest_moves_Å": 1.0, "film's_largest_move_Å": 1.1}, {"top_eV": 1.48, "neighbours_at_the_top_Å": "Ge 2.31, Se 2.37, Se 2.48, Se 2.56, Se 2.93", "next_site_eV": 1.17, "neighbours_there_Å": "Ge 2.29, Se 2.31, Se 2.35, Se 2.46", "guest_moves_Å": 3.5, "film's_largest_move_Å": 0.7, "lesser_sites_passed": 2}, {"top_eV": 1.33, "neighbours_at_the_top_Å": "Ge 2.30, Se 2.33, Se 2.35, Se 2.84", "next_site_eV": 0.84, "neighbours_there_Å": "Ge 2.36, Se 2.39, Se 2.44, Se 2.47, Se 2.61", "guest_moves_Å": 1.4, "film's_largest_move_Å": 0.9, "lesser_sites_passed": 1}, {"top_eV": 1.54, "neighbours_at_the_top_Å": "Se 2.40, Se 2.49, Se 2.51, Ge 2.55, Ge 2.73", "next_site_eV": 1.33, "neighbours_there_Å": "Se 2.36, Se 2.44, Ge 2.45, Se 2.46, Ge 3.03", "guest_moves_Å": 2.6, "film's_largest_move_Å": 1.2, "lesser_sites_passed": 1}, {"top_eV": 1.59, "neighbours_at_the_top_Å": "Se 2.39, Se 2.40, Se 2.51, Ge 2.59", "next_site_eV": 0.69, "neighbours_there_Å": "Ge 2.31, Se 2.37, Se 2.39, Se 2.44", "guest_moves_Å": 2.4, "film's_largest_move_Å": 1.2, "lesser_sites_passed": 3}, {"top_eV": 1.47, "neighbours_at_the_top_Å": "Se 2.45, Se 2.47, Se 2.48, Ge 2.70, Se 2.82", "next_site_eV": 1.15, "neighbours_there_Å": "Se 2.44, Se 2.46, Se 2.50, Se 2.56, Ge 2.63", "guest_moves_Å": 2.4, "film's_largest_move_Å": 0.8, "lesser_sites_passed": 1}], "film's_bonds_changed_at_the_end": {"broken": {"Ge–Se": 4, "Ge–Ge": 1}, "made": {"Ge–Ge": 1, "Ge–Se": 4}}, "lasting_change_in_the_film_eV": 0.65}}, "cell 2": {"search": "5 paths that a learned potential proposed, 400 pulls and 17 bands met 229 sites and 62 converged saddles, in 18,537 force calls, of which the last 3,591 gained little or nothing.", "barrier_eV": {"r²SCAN": 1.25, "r²SCAN+rVV10": 1.23, "PBEsol": 1.53, "HSE06": 1.18, "DD-PBE0": 1.18}, "r²SCAN": {"lowest_site": {"film's_bonds_changed": {"broken": {"Ge–Se": 7, "Ge–Ge": 1}, "made": {"Ge–Se": 5, "Ge–Ge": 1}}, "neighbours_Å": "Ge 2.27, Ge 2.29, Se 2.41, Se 2.41, Se 2.53", "guest's_Bader_charge_e": 0.31, "cell's_moment_μB": 1.0, "guest's_Hirshfeld_moment_μB": 1.1, "film's_strain_energy_eV": 1.17, "atoms_within_3.6_Å_of_the_guest_xyz": "Ge 0.92 -1.60 -1.32; Ge 0.27 1.61 -1.60; Se -1.07 1.70 1.34; Se 0.60 -1.49 1.80; Se -2.03 -1.03 -1.10; Ge -3.07 -1.46 1.00; Ge 2.77 1.88 1.21; Ge 0.31 -3.58 0.21"}, "highest_top": {"distance_from_the_lowest_site_Å": 4.9, "film's_bonds_changed_since_then": {"broken": {"Ge–Se": 7, "Ge–Ge": 1}, "made": {"Ge–Se": 8, "Ge–Ge": 1}}, "neighbours_Å": "Ge 2.32, Se 2.34, Se 2.37, Se 2.41", "guest's_Bader_charge_e": 0.51, "cell's_moment_μB": 1.0, "guest's_Hirshfeld_moment_μB": 1.72, "film's_strain_energy_eV": 0.99, "atoms_within_3.6_Å_of_the_guest_xyz": "Ge 0.08 2.06 1.05; Se 2.26 -0.01 0.62; Se -1.23 1.20 -1.63; Se -1.66 -1.04 1.40; Ge -2.31 -1.96 -0.85; Se 0.70 -3.31 -0.12; Se 0.87 -1.31 -3.07; Ge -0.19 -2.86 2.06"}, "hops": [{"top_eV": 0.36, "neighbours_at_the_top_Å": "Ge 2.28, Ge 2.28, Se 2.42, Se 2.46, Se 2.51", "next_site_eV": 0.1, "neighbours_there_Å": "Ge 2.28, Ge 2.34, Ge 2.39, Se 2.42, Se 2.43, Se 2.54", "guest_moves_Å": 0.4, "film's_largest_move_Å": 1.2, "lesser_sites_passed": 1}, {"top_eV": 1.0, "neighbours_at_the_top_Å": "Ge 2.30, Ge 2.35, Se 2.39, Se 2.42, Ge 2.88", "next_site_eV": 0.6, "neighbours_there_Å": "Ge 2.31, Ge 2.38, Se 2.42, Se 2.60, Ge 2.76, Se 2.76, Se 2.78", "guest_moves_Å": 2.0, "film's_largest_move_Å": 1.5, "lesser_sites_passed": 3}, {"top_eV": 0.86, "neighbours_at_the_top_Å": "Ge 2.31, Se 2.39, Se 2.42, Se 2.47", "next_site_eV": 0.53, "neighbours_there_Å": "Ge 2.40, Se 2.48, Se 2.49, Se 2.50, Se 2.61, Se 2.71", "guest_moves_Å": 2.5, "film's_largest_move_Å": 0.8, "lesser_sites_passed": 2}, {"top_eV": 1.25, "neighbours_at_the_top_Å": "Ge 2.32, Se 2.34, Se 2.37, Se 2.41", "next_site_eV": 0.87, "neighbours_there_Å": "Ge 2.28, Se 2.33, Se 2.47, Se 2.49, Se 2.52", "guest_moves_Å": 3.1, "film's_largest_move_Å": 0.8, "lesser_sites_passed": 4}, {"top_eV": 1.1, "neighbours_at_the_top_Å": "Se 2.39, Se 2.42, Se 2.44, Ge 2.44", "next_site_eV": 0.78, "neighbours_there_Å": "Ge 2.40, Se 2.52, Se 2.52, Se 2.53, Se 2.68", "guest_moves_Å": 2.4, "film's_largest_move_Å": 0.6, "lesser_sites_passed": 2}, {"top_eV": 1.12, "neighbours_at_the_top_Å": "Se 2.39, Se 2.39, Ge 2.46, Se 2.77", "next_site_eV": 0.77, "neighbours_there_Å": "Se 2.38, Se 2.40, Se 2.49, Ge 2.57", "guest_moves_Å": 2.3, "film's_largest_move_Å": 0.5}], "film's_bonds_changed_at_the_end": {"broken": {"Ge–Ge": 2, "Ge–Se": 8}, "made": {"Ge–Se": 10, "Ge–Ge": 1}}, "lasting_change_in_the_film_eV": -0.48}}}, "doubts": ["Some of these results are doubtful; see the notes after them."], "notes_on_the_results": {"doubts": ["At the highest top in cell 1, the state in r²SCAN, r²SCAN+rVV10 and HSE06 has a moment of about 3 μB, but the structure was found with 1.", "At the highest top in cell 1, the program questions the state or energy in r²SCAN, r²SCAN+rVV10, PBEsol and DD-PBE0 (changed_orbitals).", "In cell 1 the guest leaves the film damaged, so a lower way probably exists, which may be a collective one.", "In the single step over the highest top in cell 1, one of the film's atoms moves 1.0 Å, and the guest only 0.5 Å. That may be what frees the guest, or a lower chain may avoid it.", "At the highest top in cell 2, in r²SCAN, r²SCAN+rVV10, HSE06 and DD-PBE0, much of the spin lies in the film, away from the guest.", "At the highest top in cell 2, the state in HSE06 has a moment of about 3 μB, but the structure was found with 1.", "At the highest top in cell 2, the program questions the state or energy in PBEsol, HSE06 and DD-PBE0 (changed_orbitals)."]}, "run_times": ["further relaxations at one charge, in r²SCAN at the searches' cutoff, in our DFT code, 2 runs (105 atoms): 348 to 383 s each on one H100.", "a stretch of the search for hops, in r²SCAN at the searches' cutoff, in our DFT code, 3 runs (105 atoms): 2,550 to 4,215 s each on one H100.", "single points in r²SCAN, with the search for lower states, in our DFT code, 8 runs (104 to 105 atoms): 171 to 5,641 s each on 8 vCPUs (AMD EPYC 9755, Intel Xeon).", "single points in r²SCAN, then r²SCAN+rVV10, then PBEsol, with the search for lower states, in our DFT code, 6 runs (105 atoms): 979 to 2,933 s each on 8 vCPUs (AMD EPYC 9755, Intel Xeon).", "single points in HSE06, then DD-PBE0, with the search for lower states, in our DFT code, 6 runs (105 atoms): 52 to 118 s each on one H100.", "relaxations of the film with the guest taken out, in r²SCAN at the searches' cutoff, in our DFT code, 2 runs (104 atoms): 483 to 706 s each on 4 vCPUs (AMD EPYC 9755).", "searches for saddles and their ends with a learned potential, and not DFT, 2 runs (105 atoms): 446 to 458 s each on one shared H100.", "saddles from proposed paths, in r²SCAN at the searches' cutoff, in our DFT code (105 atoms): 374 s on one H100.", "bands that could complete a lower chain, in r²SCAN at the searches' cutoff, in our DFT code (105 atoms): 279 s on one H100."]}